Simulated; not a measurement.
{"formula": "Na2TiO3", "space_group": "C2/c", "property": "dielectric response", "method": {"name": "r²SCAN perturbation theory, at 0 K", "program": "dft", "known_error": "In our tests against measurements, in r²SCAN, electronic permittivities under 5, in transition metals' compounds, were typically 10% off (4 crystals), and static ones under 20 were 4% off (85, mostly measured at room temperature)."}, "notes": ["The indices and the reflectance, at normal incidence, hold well below the gap and above the vibrations, and the polarisability is by Clausius and Mossotti's relation. A single permittivity is a mean over directions, and the single index and the reflectance follow from the mean electronic permittivity. The principal indices are listed lowest first, and the birefringence is their spread.", "Tensors have x along a and y in the plane of a and b, and a Born tensor is that of the atom at its site's listed position, with a row for each direction of the field. An element's sites are numbered in the structure's order.", "The listed frequencies are harmonic, at Γ and transverse, with each degenerate set given once. Stability away from Γ wasn't calculated.", "The remaining notes are on the crystal's structure and ground state.", "In a wide-gap oxide of Ti, V, Nb, Ta, Mo or W, the gap in r²SCAN is typically 0 to 15% below the measured edge of absorption, by our tests."], "structure": {"cell": {"a": 9.891, "b": 6.445, "c": 5.531, "beta": 115.64}, "sites": [["Na", "8f", 0.1651, 0.0828, 0.0637], ["Ti", "4e", 0, 0.4161, 0.25], ["O", "4e", 0, 0.1415, 0.25], ["O", "8f", 0.1364, 0.4483, 0.065]], "relaxed_in": "r²SCAN", "starting_structure": "a calculated one from the Materials Cloud three-dimensional crystals database, as copied in the data set Massive Atomic Diversity"}, "values": {"static_permittivity": 9.51, "electronic_permittivity": 3.06, "ionic_permittivity": 6.45, "refractive_index": 1.75, "principal_refractive_indices": [1.624, 1.732, 1.882], "birefringence": 0.258, "reflectance_below_the_gap": 0.074, "electronic_polarisability_Å3_per_formula_unit": 7.72, "static_permittivity_tensor": [[9.34, 0, -5.76], [0, 6.05, 0], [-5.76, 0, 13.1]], "electronic_permittivity_tensor": [[2.8, 0, -0.34], [0, 3.0, 0], [-0.34, 0, 3.38]], "born_charges_e": [{"site": "Na", "mean": 1.06, "tensor": [[1.12, -0.15, 0.05], [-0.13, 1.1, 0.17], [0.07, -0.05, 0.97]]}, {"site": "Ti", "mean": 3.68, "tensor": [[3.04, 0, -1.21], [0, 3.25, 0], [-1.33, 0, 4.74]]}, {"site": "O1", "mean": -1.8, "tensor": [[-1.24, 0, 0.06], [0, -3.1, 0], [0.2, 0, -1.07]]}, {"site": "O2", "mean": -2.0, "tensor": [[-2.03, -0.03, 0.53], [0.05, -1.18, 0.62], [0.49, 0.85, -2.8]]}], "infrared_active_frequencies_cm-1": [152, 195, 210, 229, 246, 276, 278, 297, 344, 404, 411, 436, 609, 672, 745], "permittivity_that_each_adds": [0.35, 0.23, 0.1, 0.27, 0.09, 0.6, 0.3, 2.92, 0.78, 0.01, 0.06, 0.0, 0.36, 0.17, 0.22], "other_optical_frequencies_cm-1": [149, 163, 193, 205, 229, 242, 245, 268, 278, 308, 325, 395, 418, 418, 502, 631, 634, 797], "highest_polar_longitudinal_frequency_cm-1": 859}, "ground_state": {"method": "r²SCAN", "program": "dft", "energy_above_hull_meV_per_atom": 0, "magnetic_order": "none"}, "notes_on_the_results": {"notes": ["Of the 6.45 that the ions add to the mean permittivity, 2.92 comes from the vibration at 297 cm⁻¹ (kinetic energy 67% O and 26% Na), 0.78 from that at 344 cm⁻¹ (78% O and 14% Ti) and 0.60 from that at 276 cm⁻¹ (51% Na, 25% O and 24% Ti). The lowest vibration that adds 0.1 or more is at 152 cm⁻¹ (75% Na and 21% Ti), and adds 0.35. The polar vibrations' mean frequency, weighted by what each adds and taken over inverse squares, is 278 cm⁻¹.", "The lowest optical vibration's kinetic energy is 50% Ti, 25% Na and 24% O, and the highest one's 78% O and 22% Ti.", "The structure's symmetry forbids piezoelectricity."]}, "run_times": {"this_property": ["r²SCAN DFPT Γ-point phonons, permittivity and Born charges with their ground state (12 atoms, 60 k-points, further k-points of its own for the field's response): 20 s on 16 vCPUs (Intel Xeon)."]}}